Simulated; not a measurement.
{"formula": "Li3Mn2PuSe6", "space_group": "C2/m", "property": "relaxed structure and formation energy", "method": {"name": "r²SCAN", "program": "dft", "known_error": "On compounds of Pa to Cm in our tests, with or without rVV10, it missed over 50 measured formation enthalpies by 0.07 to 0.08 eV per atom and 147 volumes by 2.2% on average."}, "notes": ["A learned potential took the relaxation's first steps, and DFT finished it. No distortion of lower symmetry was looked for, except any that an order of spins or orbitals brings, so the crystal may be unstable against one.", "The values with spin–orbit coupling rest on a further run, with no atom moved and the spins started along c. All the others leave it out. With Pa to Cm we haven't tested the coupling's effect on the formation energy against measurement, and it can differ much between functionals and between programs.", "The hull is built from a list of measured and predicted phases of these elements, in the same method. Most of those were relaxed by a learned potential and then loosely by DFT, which in a few left the potential's cell as it was.", "In our tests the cohesive energies of 22 transition metals missed by 0.4 eV per atom on average, and a compound carries its elements' errors in proportion.", "In our tests the cohesive energies of Th to Cm missed by up to 1 eV per atom.", "The density takes Pu's mass number as 244.", "The states at the Fermi level are averaged over about 0.1 eV.", "A label such as Li1 counts that element's sites, in the structure's order.", "Our list of phases has no other structure of this formula, so none was compared.", "A partly filled 5f shell has several states in r²SCAN, and a calculation can end in one that is up to 0.1 eV per atom above the lowest, with another gap and another ranking of the magnetic orders.", "The moments on plutonium are the spins alone, without the orbital moment, which opposes the spin and is usually as large or larger. The real moments on plutonium, and their order, may be quite different, or they may vanish. With five 5f electrons plutonium's real moment is about 1 μB at most, and with six it is zero, so a larger spin here doesn't mean a larger real moment.", "Plutonium has no stable isotope, so this crystal is radioactive.", "r²SCAN puts the filled 5f levels of plutonium too high and the empty ones too low, which can close a gap, and then makes its magnetic order unreliable.", "Without a U, r²SCAN can turn an insulating sulfide or selenide with moments into a metal, as r²SCAN did GaV₄S₈ in our tests, though most such metals had no gap in HSE06 either.", "r²SCAN can give a metal moments that are too large, or that the real one lacks, and can choose the wrong order."], "structure": {"cell": {"a": 6.784, "b": 11.454, "c": 6.804, "beta": 109.55}, "sites": [["Li", "2a", 0, 0, 0], ["Li", "4g", 0, 0.3354, 0], ["Mn", "4h", 0, 0.169, 0.5], ["Pu", "2d", 0, 0.5, 0.5], ["Se", "4i", 0.2228, 0, 0.7359], ["Se", "8j", 0.2488, 0.1767, 0.2556]], "relaxed_in": "r²SCAN", "before_relaxation": {"source": "a calculated one from the Alexandria database", "space_group": "C2/m", "cell": {"a": 6.674, "b": 11.542, "c": 6.779, "beta": 109.17}, "sites": [["Li", "2a", 0, 0, 0], ["Li", "4g", 0, 0.3392, 0], ["Mn", "4h", 0, 0.1679, 0.5], ["Pu", "2d", 0, 0.5, 0.5], ["Se", "4i", 0.2247, 0, 0.7412], ["Se", "8j", 0.2412, 0.178, 0.2588]]}}, "values": {"formation_energy_eV_per_atom": -1.258, "energy_above_hull_meV_per_atom": 12, "cohesive_energy_eV_per_atom": 3.72, "band_gap_eV": 0.0, "states_at_fermi_level_per_eV_per_atom": 0.34, "unenhanced_sommerfeld_coefficient_mJ_per_K2_per_mol_of_atoms": 0.81, "density_g_per_cm3": 5.66, "volume_Å3_per_atom": 20.76, "magnetic_order": "ferromagnetic", "kind_of_order_is_decided_in_this_method": true, "net_moment_μB_per_formula_unit": 13.0, "formation_energy_with_spin_orbit_eV_per_atom": -1.258, "band_gap_with_spin_orbit_eV": 0.0, "states_at_fermi_level_with_spin_orbit_per_eV_per_atom": 0.4, "dimensions_of_bonding": 3, "is_polar": false, "nearest_neighbours_Å": {"Mn–Se": 2.63, "Li–Se": 2.69, "Pu–Se": 2.81}, "neighbours": {"Li1": "6 Se (2 at 2.71 and 4 at 2.83 Å) [LiSe₆ octahedron, angles 87 to 93°]", "Li2": "6 Se (2 at 2.69, 2 at 2.82 and 2 at 2.84 Å) [LiSe₆ octahedron, angles 84 to 97°]", "Mn": "6 Se (2 at 2.63, 2 at 2.64 and 2 at 2.74 Å) [MnSe₆ octahedron, angles 86 to 95°]", "Pu": "6 Se (4 at 2.81 and 2 at 2.85 Å) [PuSe₆ octahedron]", "Se1": "2 Mn at 2.64 Å, 3 Li (1 at 2.71 and 2 at 2.84 Å) and 1 Pu at 2.85 Å", "Se2": "2 Mn at 2.63 and 2.74 Å, 3 Li (1 at 2.69, 1 at 2.82 and 1 at 2.83 Å) and 1 Pu at 2.81 Å"}, "shortest_distances_of_other_pairs_Å": {"Li–Li": 3.77, "Mn–Pu": 3.79, "Mn–Mn": 3.87, "Li–Pu": 3.89, "Li–Mn": 3.9}, "lowest_mixture_of_other_formulas": [{"formula": "Li2Se", "space_group": "Fm-3m", "share_of_atoms": 0.375, "formation_energy_eV_per_atom": -1.429, "structure_is_from": "the Materials Project"}, {"formula": "MnSe", "space_group": "F-43m", "share_of_atoms": 0.25, "formation_energy_eV_per_atom": -0.94, "structure_is_from": "the Materials Project"}, {"formula": "PuSe2", "space_group": "P2_1/c", "share_of_atoms": 0.25, "formation_energy_eV_per_atom": -1.661, "structure_is_by_analogy": true}, {"formula": "MnSe2", "space_group": "P-3m1", "share_of_atoms": 0.125, "formation_energy_eV_per_atom": -0.675, "structure_is_by_analogy": true}], "energy_above_that_mixture_meV_per_atom": 12}, "notes_on_the_results": {"notes": ["Through its 6 Se, each Li shares edges with 6 Li, 4 Mn and 2 Pu, and corners with 4 Mn and 2 Pu. Through its 6 Se, Mn shares edges with 6 Li, 3 Mn and 3 Pu, and corners with 6 Li. Through its 6 Se, Pu shares edges with 6 Li and 6 Mn, and corners with 6 Li.", "The formation energy is relative to bcc Li, antiferromagnetic δ-Mn (lower in r²SCAN than its usual form), distorted δ-Pu (not its usual form, antiferromagnetic in r²SCAN, unlike the real metal) and trigonal Se.", "The MnSe in the mixture lies 40 meV per atom below its usual form, which is in space group Fm-3m (COD 1541251).", "The MnSe₂ in the mixture lies 46 meV per atom below a measured form, which is in space group Pa-3 (COD 1010097)."]}, "run_times": {"relaxation_and_ground_state": ["The learned potential PET-OMat, first guess at the structure, which DFT may not use (12 atoms): 4 s on 4 vCPUs (AMD EPYC).", "r²SCAN single point (12 atoms, 36 k-points, spin-polarised): 94 s on 4 vCPUs (Intel Xeon).", "r²SCAN single point, 26 runs (spin-polarised): from 31 s (12 atoms, 162 k-points, light settings) to 26 min (48 atoms, 128 k-points) on 16 vCPUs, summing to 78 min.", "r²SCAN single point (24 atoms, 90 k-points, spin-polarised, light settings): 9.1 min on 32 vCPUs (Intel Xeon).", "r²SCAN relaxation, 3 runs (spin-polarised): from 5.4 min (12 atoms, 180 k-points, 10 steps) to 45 min (48 atoms, 128 k-points, 8 steps) on 16 vCPUs, summing to 68 min.", "r²SCAN single point, with its SCF unconverged (24 atoms, 90 k-points, spin-polarised, light settings): 15 min on 16 vCPUs (Intel Xeon).", "r²SCAN single point with band energies, 3 runs (12 atoms, 8×8×8 k-mesh, spin-polarised): from 2.0 min (bands at 15 k-points) to 3.4 min (bands at 40 k-points) on 16 vCPUs (Intel Xeon), summing to 8.5 min.", "r²SCAN single point with density of states (12 atoms, 84 k-points, 672-point k-mesh for the density of states, spin-polarised): 3.9 min on 16 vCPUs (Intel Xeon).", "r²SCAN+SOC single point with density of states (12 atoms, 84 k-points, 672-point k-mesh for the density of states): 8.6 min on 16 vCPUs (Intel Xeon).", "Together these used 53 vCPU-hours."]}}